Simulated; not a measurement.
{"formula": "CaAlF5", "space_group": "C2/c", "property": "spin–orbit splittings at the band edges", "method": {"name": "r²SCAN with spin–orbit coupling", "program": "dft", "known_error": "In our tests on 11 semiconductors with no atom heavier than tellurium, r²SCAN's split-off energies were typically 5% under the measured ones (in Carrier and Wei, arXiv:cond-mat/0403409), while its gaps are usually too narrow, and its spin splittings have had only one test against measurement (Sakano et al., arXiv:1205.3005)."}, "notes": ["The bands, and so the gap, were made self-consistent with spin–orbit coupling, with no atom moved.", "The crystal has an inversion, which with time reversal keeps every level twofold, so no band's spins are split.", "The remaining notes are on the crystal's structure and ground state.", "The gap of a halide in r²SCAN is typically 25 to 35% too narrow, by our tests."], "values": {"r²SCAN_gap_without_the_coupling_eV": 8.21, "r²SCAN_gap_with_the_coupling_eV": 8.21, "valence_top_at": "Γ", "conduction_bottom_at": "Γ", "valence_spin_splitting_meV": 0, "valence_spin_splitting_coefficient_α_eV_Å": 0, "conduction_spin_splitting_meV": 0, "conduction_spin_splitting_coefficient_α_eV_Å": 0}, "structure": {"cell": {"a": 8.721, "b": 6.31, "c": 7.324, "beta": 114.95}, "sites": [["Ca", "4e", 0, 0.4552, 0.25], ["Al", "4a", 0, 0, 0], ["F", "4e", 0, 0.0601, 0.25], ["F", "8f", 0.0125, 0.2836, 0.9725], ["F", "8f", 0.2219, 0.019, 0.6139]], "relaxed_in": "r²SCAN", "starting_structure": "a measured one from the Crystallography Open Database"}, "ground_state": {"method": "r²SCAN", "program": "dft", "energy_above_hull_meV_per_atom": 5, "magnetic_order": "none"}, "notes_on_the_results": {"notes": ["Without the coupling, neither edge is a threefold level that lies clear of the other bands, so no split-off energy is given."]}, "run_times": {"this_property": ["r²SCAN+SOC single point with band energies (14 atoms, 60 k-points, with a search for the band edges): 1.9 min on 16 vCPUs (Intel Xeon)."]}}